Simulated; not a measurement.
{"formula": "Mn2CoGa", "space_group": "Imm2", "property": "vacancy", "of": {"defect": "Ga vacancy", "ends_as": "Co on Ga's site beside a vacancy of Co", "charge": 0}, "method": {"name": "r²SCAN supercell, relaxed in a fixed cell", "program": "dft", "known_error": "In 25 pure metals the vacancy's energy was 0.3 eV from the measured one on average and up to 1.1 eV off; no alloy or metallic compound was checked, and of magnetic compounds only two oxides, whose O vacancies were 0.3 and 0.9 eV too high."}, "notes": ["Those differ slightly, which adds to the error of any difference between the runs, and can by itself fail a check.", "It is in an antiferromagnetic supercell of 64 atoms that repeats every 10.2 Å.", "In the compound the chemical potential of Ga is at most its element's, and wherever it is lower, the vacancy costs less by as much.", "The remaining notes are on the crystal's structure and ground state.", "r²SCAN puts the magnetic metals Cr, Fe and Co too low in energy beside many of their compounds, so one that has been made can seem unstable, most of all where that element is among its competing phases.", "r²SCAN can give a metal moments that are too large, or that the real one lacks, and can choose the wrong order.", "r²SCAN's large moments on Mn made several metals' volumes over 5% too large in our tests."], "caution": "The crystal's structure or ground state is in some doubt; see the notes after the results.", "values": {"formation_energy_with_its_atom_put_in_its_element_eV": 1.8, "the_same_with_no_atom_moved_eV": 2.51, "element_as": "α-Ga (space group Cmce)", "change_of_net_moment_muB": 2.5}, "structure": {"cell": {"a": 3.13, "b": 4.135, "c": 8.097}, "sites": [["Mn", "2a", 0, 0, 0], ["Mn", "2b", 0, 0.5, 0.2464], ["Co", "2a", 0, 0, 0.5007], ["Ga", "2b", 0, 0.5, 0.759]], "relaxed_in": "r²SCAN", "starting_structure": "a calculated one from the Materials Project"}, "ground_state": {"method": "r²SCAN", "program": "dft", "energy_above_hull_meV_per_atom": 40, "magnetic_order": "antiferromagnetic", "kind_of_order_is_decided_in_this_method": false}, "notes_on_the_results": {"notes": ["Relaxing moves the nearest atoms: 4 Co by between 2.43 Å inwards and 0.05 Å outwards; 8 Mn by 0.06 Å inwards on average. One Co atom moves into the empty site and leaves its own, so the defect is an antisite beside a vacancy of Co. The distances that shorten by 0.4 Å or more, to under 3.6 Å, are 1 Co–Mn from 4.05 to 2.51 Å, 2 Co–Mn from 4.28 to 2.54 Å, 1 Co–Mn from 5.12 to 2.56 Å, 1 Co–Co from 3.13 to 2.59 Å, 2 Co–Co from 4.81 to 2.99 Å and 1 Co–Ga from 5.09 to 3.13 Å.", "A learned potential (PET-OMat) gave DFT its first guess. It also pushed the atoms around this vacancy to look for other minima, and the lowest that it reached in that way led DFT to the form that counts. Such a search can miss a still lower one. Also relaxed: the same site from its first guess, 0.34 eV higher (its largest move is Mn's 0.14 Å). That comparison is only on the relaxation's coarser k-points.", "The remaining notes are on the crystal's structure and ground state.", "The crystal's relaxation began in space group F-43m with 4 atoms in the primitive cell, and didn't keep that symmetry.", "The crystal lies 40 meV per atom above another structure of this formula, one from our own calculations in space group Cmcm.", "The magnetic order is undecided, since the order that was lowest in rougher runs has no final run on this structure.", "The pattern of the opposed spins is in doubt, since the order that was lowest in rougher runs seems to lack a change of structure by which the ground state gained.", "Against the structure on which the magnetic orders were first compared, the lowest one's relaxation strains the crystal by up to 35.4% and shifts atoms by up to 0.05 Å."]}, "run_times": {"this_property": ["The learned potential PET-OMat, relaxations of a supercell with a vacancy (63 atoms, 1 defect position): 26 s on 16 vCPUs (Intel Xeon).", "r²SCAN relaxation in a fixed cell, with its SCF unconverged (63 atoms, 3×3×3 k-mesh, spin-polarised, 1 step): 58 min on 16 vCPUs (AMD EPYC).", "r²SCAN relaxation in a fixed cell (63 atoms, 3×3×3 k-mesh, spin-polarised, 14 steps): 2.5 h on 32 vCPUs (AMD EPYC).", "r²SCAN relaxation in a fixed cell, 2 runs (3×3×3 k-mesh, spin-polarised, 4 steps): 2.8 min (64 atoms) and 4.3 min (63 atoms) on 16 vCPUs (AMD EPYC).", "r²SCAN single point, 2 runs (8 atoms, spin-polarised): 36 s (216 k-points) and 2.8 min (1,536 k-points) on 4 vCPUs (Intel Xeon).", "r²SCAN single point (63 atoms, 192 k-points, spin-polarised): 9.6 min on 16 vCPUs (AMD EPYC).", "r²SCAN single point, with its SCF unconverged (63 atoms, 3×3×3 k-mesh, spin-polarised): 35 min on 16 vCPUs (AMD EPYC).", "r²SCAN single point (63 atoms, 3×3×3 k-mesh, spin-polarised): 22 min on 32 vCPUs (Intel Xeon).", "Together these used 121 vCPU-hours.", "Its runs, timed or not, include those on the perfect crystal, but not any shared ones behind its element's energy."]}}